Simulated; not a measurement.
{"formula": "CsH2PO4", "space_group": "P2_1/m", "property": "relaxed structure and ground state", "method": {"name": "RPBE", "program": "dft", "in_general": "The crystal is relaxed with density functional theory in a plane-wave PAW code, using RPBE, a GGA functional, with spin. DFT starts from a learned potential's guess (PET-MAD or PET-OMat) where that lies near the starting structure, and from the starting structure too where the guess goes far. A few collinear magnetic orders are tried wherever a moment survives, and the relaxation keeps the starting symmetry unless such an order lowers it. All this is at 0 K, for perfectly ordered crystals, without zero-point energy, spin–orbit coupling, a Hubbard U or long-range dispersion forces.", "caveats": ["In the real crystal, the H of each of the shortest hydrogen bonds lies in one of two places at random. Here it lies midway between them."]}, "values": {"volume_Å3_per_atom": 16.84, "density_g_per_cm3": 2.83, "formation_energy_eV_per_atom": -1.699, "band_gap_eV": 4.95, "least_direct_gap_eV": 5.04, "magnetic_order": "none"}, "structure": {"cell": {"a": 5.094, "b": 6.706, "c": 8.34, "beta": 109.01}, "sites": [["Cs", "2e", 0.441, 0.25, 0.7284], ["H", "2a", 0, 0, 0], ["H", "2e", 0.6858, 0.25, 0.33], ["P", "2e", 0.0335, 0.25, 0.2206], ["O", "2e", 0.3457, 0.25, 0.3099], ["O", "2e", 0.8936, 0.25, 0.3695], ["O", "4f", 0.0803, 0.5574, 0.8862]], "relaxed_in": "RPBE", "starting_structure": "a calculated one from the Materials Project", "before_relaxation": {"space_group": "P2_1/m", "cell": {"a": 4.949, "b": 6.589, "c": 8.039, "beta": 107.82}, "sites": [["Cs", "2e", 0.4494, 0.25, 0.7318], ["H", "2a", 0, 0, 0], ["H", "2e", 0.6723, 0.25, 0.345], ["P", "2e", 0.0316, 0.25, 0.2298], ["O", "2e", 0.3501, 0.25, 0.318], ["O", "2e", 0.8885, 0.25, 0.3828], ["O", "4f", 0.0796, 0.5555, 0.8802]]}}, "notes_on_the_results": {"notes": ["Relaxed CsH₂PO₄: space group P2_1/m, 16 atoms in the primitive cell, 16.84 Å³ per atom, 2.83 g/cm³", "Neighbours: Cs has 12 O at 3.31 to 3.73 Å [1 more O at 4.33 Å]. H1 has 2 O at 1.21 Å (180° apart). H2 has 1 O at 1.00 Å, and faces 1 O at 1.69 Å (O–H···O 167°). P has 4 O (1 at 1.52, 2 at 1.57 and 1 at 1.62 Å). O1 has 1 P at 1.52 Å and 3 Cs (1 at 3.36 and 2 at 3.57 Å). O2 has 1 H at 1.00 Å, 1 P at 1.62 Å and 3 Cs (1 at 3.36 and 2 at 3.73 Å). O3 has 1 H at 1.21 Å, 1 P at 1.57 Å and 3 Cs (1 at 3.31, 1 at 3.58 and 1 at 3.71 Å). The shortest Cs–P distance is 4.06 Å.", "Formation energy: −1.699 eV per atom, from bcc Cs (space group Im-3m), H₂ molecules, black P (space group Cmce; measured enthalpies start from red P or else from white P, which lies higher) and O₂ molecules.", "Magnetism: no moments survive from a start with parallel spins.", "Band gap (RPBE): 4.95 eV, indirect, from the zone-boundary point k = (0.5, 0, 0) to Γ. The least direct gap is 5.04 eV, at Γ. Here k is in the reciprocal axes of the conventional cell."]}, "run_times": {"this_calculation": ["The learned potential PET-MAD, first guess at the structure, which DFT may not use (16 atoms): 13 s on 4 vCPUs (Intel Xeon).", "RPBE single point, 2 runs (16 atoms): 7 s (40 k-points, spin-polarised) and 8 s (144 k-points) on 4 vCPUs (AMD EPYC).", "RPBE relaxation, 2 runs (16 atoms): 5 s (36 k-points, 2 steps) and 12 s (40 k-points, 10 steps) on 4 vCPUs (AMD EPYC).", "RPBE single point with band energies (16 atoms, 36 k-points, bands at 99 k-points): 17 s on 16 vCPUs (Intel Xeon).", "RPBE single point with band energies, 2 runs (16 atoms, 36 k-points): 5 s (bands at 10 k-points) and 6 s (bands at 20 k-points) on 4 vCPUs (AMD EPYC).", "Together these used 8.3 vCPU-minutes."]}}